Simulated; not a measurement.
{"formula": "RbCoRhSe3", "space_group": "P2_1/m", "property": "refractive index and optical absorption", "method": {"name": "r²SCAN by independent particles, moved to HSE06's gap, without excitons, local fields, phonons or spin–orbit coupling", "program": "dft", "known_error": "We have no test on magnets, and in our tests on 54 other crystals with direct gaps over 1.2 eV, it missed the refractive index measured below the gap by 3% on average."}, "notes": ["HSE06 can open a false gap in a magnetic chalcogenide, pnictide or intermetallic compound of V, Cr, Fe, Co or Ni that is really a metal, or make a real gap far too wide: in one of our tests three times the measured one.", "The onsets share the error of HSE06's gap. In our tests on 44 magnetic insulators of 3d metals, HSE06 missed the measured gap, mostly an edge of absorption, by 0.7 eV on average, and was usually too wide.", "The remaining notes are on the crystal's structure and ground state.", "r²SCAN's large moments can open a gap in a chalcogenide or pnictide of Fe, Co or Ni that is really a metal, as FeSe is, though a real gap may also be over twice as wide.", "r²SCAN can choose the wrong magnetic order, or give one to a crystal that really has none."], "caution": "Some of these results are doubtful; see the notes after them.", "values": {"refractive_index_at_long_wavelengths": 2.86, "electronic_permittivity": 8.26, "refractive_index_at_589_nm": 3.49, "refractive_index_at_589_nm_by_polarisation": {"at 28° from a": 2.76, "at 55° from c": 3.77, "at 14° from b": 3.87}, "birefringence_at_long_wavelengths": 0.625, "birefringence_at_589_nm": 1.113, "abbe_number": null, "onset_of_direct_absorption_at_1_per_μm_eV": 1.96, "onset_above_band_gap_eV": 0.19, "onset_of_direct_absorption_at_10_per_μm_eV": 2.03, "direct_absorption_at_589_nm_per_μm": 17, "efficiency_of_an_ideal_solar_cell_0.5_μm_thick_by_direct_absorption_percent": 20.8}, "structure": {"cell": {"a": 8.679, "b": 3.802, "c": 9.746, "beta": 115.28}, "sites": [["Rb", "2e", 0.2341, 0.25, 0.255], ["Co", "2e", 0.0826, 0.25, 0.5983], ["Rh", "2e", 0.6729, 0.25, 0.1526], ["Se", "2e", 0.1327, 0.25, 0.8561], ["Se", "2e", 0.525, 0.25, 0.8723], ["Se", "2e", 0.7718, 0.25, 0.4436]], "relaxed_in": "r²SCAN", "starting_structure": "a calculated one from the Alexandria database"}, "ground_state": {"method": "r²SCAN", "program": "dft", "energy_above_hull_meV_per_atom": 5, "magnetic_order": "antiferromagnetic"}, "notes_on_the_results": {"notes": ["Every transition is moved up by 1.15 eV, which makes the least direct gap 1.96 eV, as in HSE06. The band gap in HSE06 is 1.77 eV, and without phonons nothing is absorbed between the two.", "The transition across r²SCAN's least direct gap is forbidden or nearly so: its Kane energy 2|p|²/m is under 0.01 eV. The first transition at that point whose mean Kane energy is 1 eV or more lies 2.95 eV higher. But absorption is strong just above that gap, so the transition across the least direct gap doesn't describe the edge.", "The polarisations' onsets lie close together: their spread, from where one reaches 1 per μm to where all do, is 0.07 eV.", "Up to 9 eV, the mean ε₂, smoothed by 0.1 eV, has peaks of 11 at 3.5 eV and 5.7 at 7.0 eV.", "Light of 589 nm lies above the direct gap, so the index there is the real part of a complex one, which we haven't tested and which can change fast with the wavelength. The mean index rises by 0.0728 from 656 to 486 nm, for an Abbe number of 33.8, which doesn't count, since the crystal absorbs at or near those wavelengths.", "The mean indices, the absorption, its onsets and the efficiency are from n and k averaged over the three principal polarisations, whose permittivities are the eigenvalues of the complex tensor. The electronic permittivity is the mean of those eigenvalues in the static limit, and so needn't be the mean index squared. At 589 nm the three polarisations have indices of 2.77, 3.77 and 3.93, and coefficients 4πk/λ of 2.0, 7.9 and 41 per μm. The principal polarisations aren't all linear here, so their indices differ from those of linear ones, which give the birefringence. Where the polarisations differ much, a real film or powder can be far from their mean, depending on its grains' size and orientation.", "Sunlight (AM1.5G) offers 20.4 mA/cm² above the band gap of 1.77 eV, of which a film 500 nm thick on a mirror, with no reflection at its front, absorbs 15.4 by direct transitions. With only the radiative loss of a perfect absorber with that gap, a film's efficiency would be 20.8%. That is as uncertain as the absorption near the edge.", "The shift exceeds the gap that it corrects, so the strength of the absorption near the edge is uncertain. Where that absorption is strong, the index is uncertain too, even at long wavelengths. In a magnet one shift for all transitions is crude, and those within an ion's own shell, which colour many such crystals, are missing. Its magnetic order, with its orbitals, has less symmetry than the given structure, and so adds to any difference between polarisations. Domains, or warmth, would average that part out.", "The remaining notes are on the crystal's structure and ground state.", "In its magnetic order, a distortion strains the crystal by up to 1.2% and shifts atoms by up to 0.08 Å, which is averaged out in the structure that is given."]}, "run_times": {"this_property": ["HSE06 single point with band energies (24 atoms, 18 k-points, bands at 7 k-points, spin-polarised): 3.2 min on 32 vCPUs (Intel Xeon).", "r²SCAN single point with independent-particle optics (24 atoms, 72 k-points, 329 bands, k·p interpolation between the k-points, spin-polarised): 4.4 min on 16 vCPUs (AMD EPYC).", "r²SCAN single point with independent-particle optics (24 atoms, 72 k-points, 1 k-point for the optics, 76 empty bands, spin-polarised): 1.9 min on 16 vCPUs (AMD EPYC).", "Together these used 3.4 vCPU-hours."]}}